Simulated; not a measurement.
{"formula": "Sc2Ir5SiB2", "space_group": "P4/mbm", "property": "surface energy and work function", "of": {"face": "(3 1 1)", "terminations": ["2 Ir, with B at 0.53 Å beneath it as cut", "B, with ScIr at 0.10 Å beneath it as cut"]}, "method": {"name": "r²SCAN on a slab", "program": "dft", "known_error": "In our r²SCAN tests, work functions were 0.2 eV too low on average and up to 0.7 (37 faces of 16 crystals), and five elements' mean surface energies within 21% of measurement; compounds' are untested."}, "notes": ["The surface stress is rough: in our test on one face of a metal, it went from 0.8 to 1.9 N/m with the mesh and the thickness.", "The slab's two sides differ, so its energy and stress are their means, and any pair of numbers is in the order of the terminations.", "The slab is bare and stoichiometric. A learned potential (PET-OMat) chose its cut and starting positions, from which r²SCAN relaxed it, with its middle held. A reconstruction may have been missed, and no other thickness was tried.", "The values leave out spin–orbit coupling."], "values": {"mean_surface_energy_J_per_m2": 2.08, "work_function_eV": [4.61, 4.49], "mean_tensile_surface_stress_averaged_over_directions_N_per_m": 3.1, "outer_atoms_move_out_from_slab_middle_A": [{"Ir": -0.36}, {"B": -0.13}]}, "structure": {"cell": {"a": 9.187, "c": 3.108}, "sites": [["Sc", "4g", 0.1753, 0.6753, 0], ["Ir", "2c", 0, 0.5, 0.5], ["Ir", "8j", 0.0704, 0.2123, 0.5], ["Si", "2a", 0, 0, 0], ["B", "4g", 0.3761, 0.8761, 0]], "relaxed_in": "r²SCAN", "starting_structure": "a measured one from the Crystallography Open Database", "slab": {"atoms": 100, "thickness_A": 10.6, "surface_cell": {"a": 9.7, "b": 13.09, "gamma": 103.2}}}, "ground_state": {"method": "r²SCAN", "program": "dft", "energy_above_hull_meV_per_atom": 0, "magnetic_order": "none"}, "notes_on_the_results": {"notes": ["The cut breaks 19.4 Sc–Ir (2.76 to 2.93 Å), 17.8 Ir–Ir (2.72 to 3.11 Å), 9.7 Ir–B (2.22 to 2.24 Å), 6.5 Ir–Si (2.58 Å), 4.9 Sc–B (2.61 to 2.79 Å) and 3.2 Sc–Sc (3.11 Å) bonds per nm², for the two new faces together.", "Another cut of this face gives 2.02 J/m²."]}, "run_times": {"this_property": ["The learned potential PET-OMat, first guess at the structure, which DFT may not use (20 atoms): 8 s on 4 vCPUs (AMD EPYC).", "The learned potential PET-OMat, screening and relaxations of candidate slabs, 3 runs (at most 112 atoms): from 71 s (1 face) to 2.1 min (10 faces) on 16 vCPUs, summing to 5.1 min.", "r²SCAN relaxation in a fixed cell, 2 runs (100 atoms, 12 k-points, cell with vacuum): 2.9 min (6 steps) and 4.5 min (7 steps) on 16 vCPUs.", "r²SCAN single point, 2 runs (100 atoms, 30 k-points, cell with vacuum): 8 to 11 s each on one H100 GPU.", "r²SCAN single point, 2 runs: 1.8 min (40 atoms, 450 k-points) and 4.4 min (20 atoms, 930 k-points) on 4 vCPUs (Intel Xeon 6975P-C).", "r²SCAN relaxation in a fixed cell (40 atoms, 48 k-points, cell with vacuum, 5 steps): 6 s on one H100 GPU.", "r²SCAN relaxation in a fixed cell (80 atoms, 18 k-points, cell with vacuum, 7 steps): 72 s on 16 vCPUs (AMD EPYC).", "r²SCAN single point, 3 runs: from 2.5 min (20 atoms, 864 k-points) to 8.4 min (40 atoms, 108 k-points, cell with vacuum) on 4 vCPUs (Intel Xeon), summing to 19 min.", "Together these used 5.3 vCPU-hours and 25 s of an H100.", "These runs were for 4 cuts of its faces together."]}}